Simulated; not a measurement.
{"fragment": "Si2H6", "formula": "Si2H6", "covered_by": "Cl*, 8 in the cell, or 7.2 a nm²", "face": "Mo(321)", "about": "Part of a network of reactions for the thermal atomic layer deposition of Mo on itself. The slab was cut from the crystal at rev-vdW-DF2's lattice (a = 3.149 Å), and is 8.2 Å thick, with its lowest 45% of atoms held. It has narrow (110) terraces, between close-packed steps. In rev-vdW-DF2's tests of this slab with Cl, CO and an adatom, a finer k-mesh than the energies' moved an energy of adsorption by up to 0.02 eV (0.9%), a wider cell (where the site was the same) by 0.010 eV (0.5%), and more held layers by 0.007 eV (0.4%), where the percentages are of those energies' mean size.", "method": "Plane-wave PAW DFT in our DFT code. rev-vdW-DF2 made the structures and vibrations, from starts that learned potentials proposed, and r²SCAN+rVV10, optB88-vdW and RPBE are single points on those structures. optB88-vdW is close kin to rev-vdW-DF2, so their agreement shows little. RPBE has no dispersion, so it binds large fragments too weakly, to the slab and to each other. A star marks what is adsorbed. Energies are electronic, with no zero-point energy unless they say so. PET-MAD ran with D3 dispersion. The slab is Mo66, with its lowest 30 atoms held, in a cell of 1.11 nm² by 27.5 Å, with a dipole correction. Its k-mesh is 2×2 shifted for structures and 3×3 for energies, which are extrapolated from a Gaussian smearing of 0.2 eV. Each energy had a search for lower electronic states. rev-vdW-DF2's also tested for a magnet, and the other methods have spin only where it found one. In a bond or a structure the slab's atoms are marked (s) and the layer's (l), and z is from the slab's highest atom under the layer alone. Atoms count as bonded within 1.22 times the sum of their covalent radii plus 0.1 Å, and hollows of different stacking aren't told apart. Wavenumbers are with the slab held still, so by the reduced mass the stretch of a bond to one of its atoms is too low, by up to about half where that atom is much the lighter. The layer is held still too, so the stretch of a heavy atom's bond to one of its light atoms can be several times too low. The layer's copies are spectators, and whatever the equation names is added to them. Every structure has that same count, which stay whole on the slab but are arranged anew, and its energy is taken against the layer alone, as its own search arranged it, which needn't be the lowest way. What is added can squeeze the spectators into the rest of a small cell, which can cost more than on a wide face at this coverage. Only a metal atom that is added, bare or in a complex, may bond to spectators, and not if one of its ligands is their like. Any other bond to one counts as another species, and so as another step. Whether such a layer would form, or last at a process's temperature, isn't tested here.", "the_layer_alone_in_rev-vdW-DF2": {"copies_by_their_bonds": {"Cl to 2 Mo": 5, "Cl to 3 Mo": 3}}, "known_errors": ["Against 9 binding energies of H, O and small molecules on Ru, Rh and Ir, derived from measurements, the mean absolute error was 0.33 eV (29% of the mean size) in rev-vdW-DF2, 0.49 (43%) in r²SCAN+rVV10, 0.33 (29%) in optB88-vdW and 0.29 (25%) in RPBE. In rev-vdW-DF2, all of them were too strong. RPBE's error is mostly that of NH₃ and two alkanes, which it binds too weakly or not at all. In rev-vdW-DF2, 7 differences between them of over 0.2 eV (0.61 on average) were 25% off, and 100% had the right sign. So rev-vdW-DF2 missed our pass mark (0.2 eV and 25%, with differences under 50% off and 85% right in sign). Trends between faces are barely tested. No measured case had a halogen, a precursor or a large ligand, or was on Mo or a compound.", "That check is of clean faces. Among spectators only two values were checked, water's binding among O on Ru and CO's barrier to burning among O on Rh (with 0.44 of a layer, against the measured 0.5), and the mean absolute error was 0.18 eV (20% of the mean size) in rev-vdW-DF2, 0.33 (37%) in r²SCAN+rVV10, 0.18 (21%) in optB88-vdW and 0.27 (30%) in RPBE. These are too few for a pass.", "A lower arrangement may exist. A fragment that is no step's reactant has seldom had such a start.", "Of 161 random states and tops on covered faces, a search twice as long from another seed found one lower by over 0.1 eV for 29 (18%), by 1.12 eV at most, and only a higher one for 25. It found one for 1 of the 2 that had none.", "In 14 random cases with no spin in the narrower cells, VASP's r²SCAN+rVV10 gave the saddles' heights over their two ends within 0.008 eV of this program's on average (1.0% of their mean size), and 0.04 eV at worst."], "search": "The learned potential PET-MAD relaxed 56 starts, and then 48 changes to the lowest. The starts brought the free molecule down onto the layer or into a hole in it, so a lower form may lie behind a barrier. One more had DFT's state on the clean face, held while the spectators settled. Some were set aside, as it broke up (29 starts). Another learned potential relaxed the lowest again. DFT relaxed 6 of the proposed structures.", "reaction": "Si2H6(g) → Si2H6*", "its_energy_eV": {"covered": {"rev-vdW-DF2": -0.98, "r²SCAN+rVV10": -1.23, "optB88-vdW": -0.65, "RPBE": 0.74, "range": "1.97 eV, 219% of their mean size (0.58 eV without RPBE)", "signs": "differ, but only by RPBE's"}, "clean": {"rev-vdW-DF2": -2.76, "r²SCAN+rVV10": -3.17, "optB88-vdW": -2.53, "RPBE": -1.87}}, "rise_from_the_clean_face_eV": {"rev-vdW-DF2": 1.78, "r²SCAN+rVV10": 1.94, "optB88-vdW": 1.88, "RPBE": 2.61, "range": "0.83 eV, 40% of their mean size (0.16 eV without RPBE)", "signs": "agree"}, "entrance": "PET-MAD pressed the molecule through the layer onto the slab and lifted it off in several ways, and DFT relaxed only the highest point of the lowest one or two, with the height of its centre held and springs that keep its bonds from stretching far, which can raise it. A point whose layer then moved by over 0.8 Å is passed over, so the easiest way in may be lower. It lay 4.5 Å from the slab, and at -0.24 eV against the free molecule in rev-vdW-DF2. So no clear barrier over the gas was seen, but the potential may hide one further in.", "in_rev-vdW-DF2": {"bonded": "Si to 1 Mo; H to 1 Mo (×3); Si to 4 Mo", "bonded_on_the_clean_face": "Si to 3 Mo; H to 1 Mo (×2); Si to 1 Mo; H to 2 Mo", "bonds_to_the_slab_Å": {"Si1–Mo(s)": [2.62], "H4–Mo(s)": [1.9], "Si5–Mo(s)": [2.54, 2.57, 2.88, 3.03], "H6–Mo(s)": [1.83], "H8–Mo(s)": [1.83]}, "own_bonds_Å": {"Si1–H2": 1.49, "Si1–H3": 1.49, "Si1–H4": 1.65, "Si1–Si5": 2.43, "Si5–H6": 1.68, "Si5–H7": 1.5, "Si5–H8": 1.73}, "bader_charge_e": -0.48, "bader_charges_e": {"Si1": 1.65, "H2": -0.62, "H3": -0.63, "H4": -0.58, "Si5": 1.3, "H6": -0.52, "H7": -0.59, "H8": -0.49}, "work_function_eV": {"the_layer_alone": 5.08, "with_it": 4.75}, "wavenumbers_cm-1": "90 115 175 208 269 336 375 407 454 491 581 606 624 708 895 1052 1222 1242 1368 1488 1530 2091 2140 2169", "to_the_nearest_spectators_Å": ["H6–Cl(l) 2.54", "H4–Cl(l) 2.69", "H8–Cl(l) 3.12"], "structure_Å": "Si1 0.00 0.00 2.50; H2 0.88 0.48 3.61; H3 -1.40 -0.17 2.98; H4 -0.12 1.34 1.54; Si5 0.77 -2.01 1.38; H6 -0.73 -2.39 0.72; H7 0.62 -2.98 2.51; H8 2.47 -1.87 1.63; Mo(s) 0.61 0.51 0.00; Mo(s) -0.23 -1.83 -0.95; Mo(s) 1.73 -3.72 -0.93; Mo(s) 2.77 -1.39 -0.11; Cl(l) -3.22 -2.76 1.01; Cl(l) -2.20 2.99 1.97; Cl(l) 4.06 -4.54 1.78"}, "doubts": ["Some of these results are doubtful; see the notes after them."], "notes_on_the_results": {"doubts": ["In rev-vdW-DF2 1 of 6 starts of Si2H6* didn't stay as they were. The lowest of those became SiH3SiH2* + H*, 0.35 eV below the given state, which may be short-lived.", "On PET-MAD 29 of 56 starts of Si2H6* broke up, so it may split where it reaches the slab, as most of those starts put it in a ready hole in the layer. Its state is only the lowest that stayed whole.", "In rev-vdW-DF2 2 of 3 starts of Si2H6* on the clean face didn't stay as they were. The lowest of those became 2 SiH* + 4 H*, 3.87 eV below the given state, which may be short-lived.", "On PET-MAD 40 of 40 starts of Si2H6* on the clean face broke up, so it may split as it lands. Its state is only the lowest that stayed whole."]}, "run_times": ["a search for a fragment's layers with the learned potential PET-MAD (84 atoms): 1,745 s on 16 vCPUs (AMD EPYC).", "anneals by molecular dynamics, and relaxations with a learned potential, and not DFT (74 atoms): 164 s on one shared H100.", "relaxations with a learned potential, and not DFT, 2 runs (74 to 82 atoms): 1 to 2 s each on one shared H100.", "rev-vdW-DF2 relaxation of a slab in our DFT code, 11 runs (74 to 82 atoms): 84 to 232 s each on 16 vCPUs (AMD EPYC, Intel Xeon).", "rev-vdW-DF2 single point on a slab in our DFT code, with a search for lower electronic states, 5 runs (74 to 82 atoms): 44 to 1,236 s each on 16 vCPUs (AMD EPYC, Intel Xeon).", "a search for a fragment's poses with the learned potential PET-MAD (74 atoms): 221 s on 16 vCPUs (AMD EPYC).", "a search for a fragment's poses among spectators with the learned potential PET-MAD (82 atoms): 1,344 s on 16 vCPUs (Intel Xeon).", "a search for spectators' places around a held fragment with the learned potential PET-MAD (82 atoms): 76 s on 16 vCPUs (AMD EPYC).", "r²SCAN+rVV10 single point on a slab in our DFT code, with a search for lower electronic states, 3 runs (74 to 82 atoms): 159 to 652 s each on 16 vCPUs (AMD EPYC, Intel Xeon).", "optB88-vdW single point on a slab in our DFT code, with a search for lower electronic states, 3 runs (74 to 82 atoms): 83 to 125 s each on 16 vCPUs (AMD EPYC, Intel Xeon).", "RPBE single point on a slab in our DFT code, with a search for lower electronic states, 3 runs (74 to 82 atoms): 43 to 123 s each on 16 vCPUs (AMD EPYC, Intel Xeon).", "rev-vdW-DF2 force constants of an adsorbate by finite differences in our DFT code, 2 runs (82 atoms): 808 to 1,303 s each on 16 vCPUs (Intel Xeon).", "rev-vdW-DF2 relaxation with a molecule's height held in our DFT code, with the learned potential PET-MAD choosing the steps, 2 runs (82 atoms): 156 to 160 s each on 16 vCPUs (Intel Xeon)."]}